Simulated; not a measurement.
{"formula": "K2TiO3", "space_group": "Cmcm", "property": "point defect", "of": {"defect": "Ta on Ti's site"}, "method": {"name": "HSE06 supercell at one k-point, with the atoms held where r²SCAN left them after a search in PBEsol, and corrected for its size", "program": "VASP 6.6.1, with our DFT code for the band gap and the permittivities, and pydefect 0.10.1 for the correction"}, "notes": ["Charges from +1 to −1 were calculated, in a supercell of 72 atoms whose images lie 10.0 Å apart. There, at one mean-value k-point, away from Γ, VASP relaxed ten defect structures with PBEsol, and then, with r²SCAN, the best at each charge that the defect held. A relaxation stops, often at its first step in the second functional, once it is predicted to gain under 4 meV more in the first or 8 meV in the second, and that gain is counted. One that runs out of steps may have up to 50 meV left. The size correction (after Kumagai and Oba) uses a static permittivity of 7 to 24 by axis.", "Only the nearest neighbours are listed, so longer bonds may be left out.", "In such a compound of Ti, HSE06's gap may be too wide as well as too narrow, and the levels' depths err with it.", "The remaining notes are on the crystal's structure and ground state.", "In a wide-gap oxide of Ti, V, Nb, Ta, Mo or W, the gap in r²SCAN is typically 0 to 15% below the measured edge of absorption, by our tests."], "caution": "Some of these results are doubtful; see the notes after them.", "structure": {"cell": {"a": 10.029, "b": 6.955, "c": 5.446}, "sites": [["K", "8g", 0.1624, 0.1482, 0.25], ["Ti", "4c", 0, 0.5852, 0.25], ["O", "4c", 0, 0.8379, 0.25], ["O", "8e", 0.3737, 0, 0]], "relaxed_in": "r²SCAN", "starting_structure": "a calculated one from the Materials Project"}, "values": {"host_band_gap_eV": 5.19, "stable_charges": [1, 0], "further_charges_may_be_stable": true, "transition_levels": [{"charges": "+1/0", "above_valence_band_eV": 4.32, "below_conduction_band_eV": 0.88}]}, "ground_state": {"method": "r²SCAN", "program": "our DFT code", "energy_above_hull_meV_per_atom": 0, "magnetic_order": "none"}, "notes_on_the_results": {"notes": ["VASP then ran HSE06 on two of the defect's structures and on the perfect cell, with the atoms held. Those are the states that were stable in r²SCAN or might become so, with any other spin that lay lowest in PBEsol but that neither of the two could hold, and the hybrid hasn't tested any other charge. The valence-band top is the perfect cell's highest level, moved by r²SCAN's step from its k-point to the true top, and the gap of 5.2 eV is HSE06's by our DFT code.", "As the Fermi level rises through the gap, the defect's charge goes from +1 to 0. (+1/0) lies 4.32 eV above the valence-band top and 0.88 eV below the conduction-band bottom. No negative state was found to be stable in the gap (but no starting structure put a second electron into the first one's distortion).", "Counting from the valence-band top, the study from r²SCAN's energies, in the same gap, has (+1/0) at 3.78 eV. That study's energy at a charge of 0 isn't plain r²SCAN's, whose self-interaction tends to spread a carrier. The trapped electron's energy is taken from its orbital, as calculated in the same structure without that carrier.", "At a charge of +1, it has 5 O at 1.83 to 1.96 Å, where Ti had 5 O at 1.76 to 1.95 Å. At a charge of 0, with one unpaired electron and 83% of the atoms' spin on one Ti, it has 5 O at 1.83 to 1.98 Å, where Ti had 5 O at 1.76 to 1.95 Å.", "With self-interaction taken out, the study in r²SCAN traps an electron 1.41 eV from the conduction-band bottom, at a charge of 0. Methods can differ by half an eV or more on such a carrier, even on one structure.", "Where Ta has a partly filled d or f shell, its levels are less sure, since its structures and spins come from semilocal functionals, and a hybrid too can misplace such a shell. At a charge of −1 the extra electrons spread widely from each of the search's usual starting structures that settled in PBEsol, whose conduction band lies too low. So four distorted starting structures were relaxed again at a k-point where that band lies 0.22 eV higher. None gave a settled structure with those electrons localised in the gap. A DX centre isn't ruled out."], "on_the_method": {"known_error": "Twenty donors' levels were 0.13 eV from measured ones on average, but the eight deeper than 0.1 eV were 0.3 off and the worst 1.2."}}, "run_times": {"this_property": ["Our DFT code, r²SCAN single point (12 atoms, 75 k-points): 8 s on 4 vCPUs (AMD EPYC).", "Our DFT code, HSE06 single point with band energies (12 atoms, 36 k-points, bands at 2 k-points): 36 s on 16 vCPUs (AMD EPYC).", "Our DFT code, r²SCAN single point with band energies (12 atoms, 90 k-points, bands at 4 k-points): 8 s on 4 vCPUs (AMD EPYC).", "Our DFT code, r²SCAN DFPT Γ-point phonons, permittivity and Born charges with their ground state (12 atoms, 75 k-points, further k-points of its own for the field's response): 27 s on 16 vCPUs (AMD EPYC).", "pydefect, finite-size charge corrections, 15 runs: 2 to 4 s each on 4 vCPUs, summing to 36 s.", "Its runs, timed or not, include those on the perfect crystal, and the semilocal search for the defect's structures."]}}